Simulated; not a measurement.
{"formula": "Pd8B2Sb", "space_group": "C2/m", "property": "Bader charges", "method": {"name": "r²SCAN, with Bader's analysis of the density", "program": "our DFT code", "known_error": "In our tests on over 100 crystals, our DFT code's and VASP's mean charges of an element differed by 0.01 e in the median, and by about 0.3 e at most, in perchlorates, where our DFT code's match a calculation with all the electrons."}, "notes": ["A Bader charge is not an oxidation state: in a salt it's usually smaller, and in an alloy it also counts how the atoms share the space.", "Our own script averages the atoms' charges, and gives any maximum of the density on a bond between two like atoms of a non-metal or metalloid to those atoms.", "Electrons between the atoms, as in an electride, count as an atom's unless the density has a maximum there.", "The values leave out spin–orbit coupling."], "structure": {"cell": {"a": 7.133, "b": 10.376, "c": 4.271, "beta": 103.09}, "sites": [["Pd", "4g", 0, 0.2564, 0], ["Pd", "4i", 0.3874, 0, 0.2066], ["Pd", "8j", 0.1973, 0.1348, 0.5892], ["B", "4h", 0, 0.3244, 0.5], ["Sb", "2a", 0, 0, 0]], "relaxed_in": "r²SCAN", "starting_structure": "a calculated one from the Alexandria database"}, "values": {"mean_charges_e": {"Pd": -0.11, "B": 0.11, "Sb": 0.62}, "mean_basin_volumes_Å3": {"Pd": 15.3, "B": 7.5, "Sb": 17.0}}, "ground_state": {"method": "r²SCAN", "program": "our DFT code", "energy_above_hull_meV_per_atom": 91, "magnetic_order": "none"}, "run_times": {"this_property": ["Our DFT code, r²SCAN single point with Bader charges (11 atoms, 588 k-points): 14 s on 16 vCPUs (AMD EPYC)."]}}